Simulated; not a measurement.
{"formula": "BaGeO3", "space_group": "C2/c", "property": "orbital make-up of the electronic states", "method": {"name": "r²SCAN, with Löwdin's projections of the states", "program": "our DFT code", "known_error": "In our tests on 61 crystals, our DFT code and VASP agreed within 0.05 eV on a centre and 1 point on a share nine times in ten, but another choice of orbitals often changes a share by 10 to 60% of itself, and typically moves a centre by 0.1 eV, or by 0.3 for an early metal's d and 0.7 for a metal's p."}, "notes": ["Our DFT code projects the states on free atoms' orbitals, made orthogonal by Löwdin's method, and our own script averages over energy, so counts and shares are approximate.", "A shell's centre is the mean energy of the middle 80% of its filled states, over all its element's atoms, and its marks are the means around their 10% and 90% points. Its count includes its share of the bonds, so a formally empty shell has one too.", "What a shell has below the lowest energy that is counted, as in the 2s bands of N, O and F, is left out, so its count can be short.", "Energies are from the valence-band top, and states are counted down to −12 eV, or −17 for Ba 5p and Ge 4s. A shell may have gaps between its marks, so its centre is a mean and needn't be a level. Weight in a distant band can pull a mark far out, and the centre too.", "The shares of the highest filled and the lowest empty state are means over any states that are degenerate with them. Those within 0.3 eV can differ, since a flatter band nearby can outweigh that state.", "The empty d shell of Ba is projected on for the shares, and not for the counts.", "The d shell of Ba is wide enough to take in part of the neighbours' states, so its weight in the filled states can be too high.", "These states are calculated without spin–orbit coupling, which would split Ba 5p.", "The remaining notes are on the crystal's structure and ground state.", "The gap in r²SCAN is typically 20 to 30% too narrow, by our tests."], "caution": "Some of these results are doubtful; see the notes after them.", "structure": {"cell": {"a": 13.221, "b": 7.651, "c": 11.681, "beta": 111.69}, "sites": [["Ba", "4c", 0.25, 0.25, 0], ["Ba", "8f", 0.0869, 0.2404, 0.4993], ["Ge", "4e", 0, 0.8319, 0.25], ["Ge", "8f", 0.1243, 0.4577, 0.2468], ["O", "4e", 0, 0.3635, 0.25], ["O", "8f", 0.0479, 0.069, 0.8919], ["O", "8f", 0.1093, 0.3078, 0.7484], ["O", "8f", 0.1253, 0.409, 0.1037], ["O", "8f", 0.2212, 0.4085, 0.3885]], "relaxed_in": "r²SCAN", "starting_structure": "a calculated one from the Alexandria database"}, "values": {"filled_shells": {"Ba 5p": {"electrons_per_atom": 6.0, "centre_eV": -9.74, "lower_mark_eV": -9.9, "upper_mark_eV": -8.8}, "Ge 4s": {"electrons_per_atom": 0.6, "centre_eV": -6.99, "lower_mark_eV": -14.6, "upper_mark_eV": -4.0}, "Ge 4p": {"electrons_per_atom": 1.0, "centre_eV": -3.29, "lower_mark_eV": -5.9, "upper_mark_eV": -1.1}, "O 2p": {"electrons_per_atom": 5.2, "centre_eV": -1.52, "lower_mark_eV": -5.0, "upper_mark_eV": -0.2}}, "shares_within_0.3_eV_of_the_valence_band_top_percent": {"O 2p": 94, "Ba 5d": 2, "the rest": 3}, "shares_within_0.3_eV_of_the_conduction_band_bottom_percent": {"Ge 4s": 14, "O 2p": 12, "Ge 4p": 1, "Ba 5d": 1, "the rest": 73}, "shares_of_the_highest_filled_state_percent": {"O 2p": 96, "the rest": 3}, "shares_of_the_lowest_empty_state_percent": {"Ge 4s": 12, "O 2p": 10, "the rest": 77}}, "ground_state": {"method": "r²SCAN", "program": "our DFT code", "energy_above_hull_meV_per_atom": 0, "magnetic_order": "none"}, "notes_on_the_results": {"notes": ["The highest energy at which Ba 5p holds most of the states is −9.58 eV, and the next band begins 2.35 eV above that.", "The rest of the states lies in shells that aren't named, such as most elements' outer s, or in no orbital, as between the atoms. At the conduction-band bottom it is so large that the named shells are a poor description. Most metals' empty p shells aren't projected on, so their neighbours' counts and shares take in part of that weight."]}, "run_times": {"this_property": ["Our DFT code, r²SCAN single point with density of states, 2 runs (30 atoms, 48 k-points, 405-point k-mesh for the density of states): 76 s each on 16 vCPUs (AMD EPYC).", "Of these, the runs added for the analysis of the shells (methods run: r²SCAN) used 20 vCPU-minutes.", "Of these, the runs added for the analysis of the band edges (methods run: r²SCAN) used 20 vCPU-minutes.", "A calculation may also rest on runs that weren't added for it."]}}